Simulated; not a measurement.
{"formula": "CrZrSbO6", "space_group": "P4_2nm", "property": "Bader charges", "method": {"name": "r²SCAN+U (U = 1 eV on Cr), with Bader's analysis of the density", "program": "our DFT code", "known_error": "In our tests on over 100 crystals, our DFT code's and VASP's mean charges of an element differed by 0.01 e in the median, and by about 0.3 e at most, in perchlorates, where our DFT code's match a calculation with all the electrons."}, "notes": ["A Bader charge is not an oxidation state: in a salt it's usually smaller, and in an alloy it also counts how the atoms share the space.", "Our own script averages the atoms' charges, and gives any maximum of the density on a bond between two like atoms of a non-metal or metalloid to those atoms.", "The values leave out spin–orbit coupling.", "The remaining notes are on the crystal's structure and ground state.", "In our tests on oxides, the gap in r²SCAN with a U missed measured ones by 0.5 eV on average, and was about as often too wide as too narrow.", "r²SCAN+U can choose the wrong magnetic order, or give one to a crystal that really has none."], "structure": {"cell": {"a": 4.709, "c": 9.357}, "sites": [["Cr", "2a", 0, 0, 0], ["Zr", "2a", 0, 0, 0.3304], ["Sb", "2a", 0, 0, 0.6658], ["O", "4c", 0.186, 0.186, 0.832], ["O", "4c", 0.1981, 0.1981, 0.5068], ["O", "4c", 0.2007, 0.2007, 0.1618]], "relaxed_in": "r²SCAN+U (U = 1 eV on Cr)", "starting_structure": "a calculated one from the Alexandria database"}, "values": {"mean_charges_e": {"Cr": 1.94, "Zr": 2.73, "Sb": 3.1, "O": -1.29}, "mean_basin_volumes_Å3": {"Cr": 8.0, "Zr": 10.0, "Sb": 8.9, "O": 12.8}}, "ground_state": {"method": "r²SCAN+U", "program": "our DFT code", "energy_above_hull_meV_per_atom": 43, "magnetic_order": "antiferromagnetic"}, "run_times": {"this_property": ["Our DFT code, r²SCAN+U single point with Bader charges (36 atoms, 100 k-points, spin-polarised): 37 s on 16 vCPUs (AMD EPYC)."]}}